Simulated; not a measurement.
{"formula": "Mn2NbSi", "space_group": "Fm-3m", "property": "magnetocrystalline anisotropy and orbital moments", "method": {"name": "r²SCAN with spin–orbit coupling, by second variation with a local stand-in for r²SCAN's exchange–correlation kernel in the spins' response", "program": "dft", "known_error": "We haven't tested its orbital moments against measurements."}, "notes": ["Orbital moments are means over a site's atoms, within atomic spheres, in second variation, and positive where parallel to the atom's spin.", "The finest k-mesh has 729 points, with 44 empty bands and a smearing of 0.1 eV.", "The remaining notes are on the crystal's structure and ground state.", "r²SCAN can give a metal moments that are too large, or that the real one lacks, and can choose the wrong order.", "r²SCAN's large moments on Mn made several metals' volumes over 5% too large in our tests."], "caution": "The crystal's structure or ground state is in some doubt; see the notes after the results.", "structure": {"cell": {"a": 6.078}, "sites": [["Mn", "8c", 0.25, 0.25, 0.25], ["Nb", "4a", 0, 0, 0], ["Si", "4b", 0.5, 0.5, 0.5]], "relaxed_in": "r²SCAN", "starting_structure": "a calculated one from the Open Quantum Materials Database"}, "values": {"anisotropy_constant_MJ_per_m3": null, "spin_magnetisation_T": 1.08, "orbital_moments_μB": {"spins along a": {"Mn": 0.008, "Nb": -0.019, "Si": 0.002}}}, "ground_state": {"method": "r²SCAN", "program": "dft", "energy_above_hull_meV_per_atom": 232, "magnetic_order": "ferrimagnetic", "kind_of_order_is_decided_in_this_method": false}, "notes_on_the_results": {"notes": ["Spin–orbit coupling is added to the collinear state by second variation. In r²SCAN the spin moments within atomic spheres are Mn 3.17, Nb −0.80, Si −0.05 μB.", "The crystal and its order are cubic, so to second order in the coupling no direction is favoured. The fourth-order constant that is left isn't calculated. In a metal it is usually some hundredths of a MJ/m³, but can be much more where an atom has a large orbital moment.", "The remaining notes are on the crystal's structure and ground state.", "The search of magnetic orders also led to another form, with space group Fm-3m and 12.41 Å³ per atom, which is 10 meV per atom lower, and which the energy above the hull doesn't count."]}, "run_times": {"this_property": ["r²SCAN single point with force-theorem magnetic anisotropy (4 atoms, 9×9×9 k-mesh, spin-polarised): 17 s on 4 vCPUs (Intel Xeon)."]}}